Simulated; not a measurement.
{"formula": "Y2ZnNiO6", "space_group": "R-3", "property": "band gap", "method": {"name": "HSE06, without phonons or spin–orbit coupling, but for the values that name the coupling", "program": "dft", "known_error": "In our tests on eight compounds of Cr, Fe, Co or Ni without moments, HSE06's gap was always wider than the measured one, by 0.5 to 2.3 eV, about as much as it lay above plain r²SCAN's."}, "notes": ["If this gap lies between the filled and the empty d levels of Ni, HSE06 may overstate it, since in pyrite it sets such levels over 1 eV farther apart than GW does (Zhang and Jiang, 2021, Front. Chem. 9, 747972).", "Coordinates of k are in the reciprocal axes of the conventional cell."], "values": {"band_gap_eV": 2.56, "gap_type": "indirect", "valence_top_at": "zone-boundary point k = (0.5, 0, 0.5)", "conduction_bottom_at": "zone-boundary point k = (0, 0.5, 1)", "least_direct_gap_eV": 2.95, "least_direct_gap_at": "zone-boundary point k = (0.5, 0, 0.5)", "band_gap_with_spin_orbit_eV": 2.56}, "structure": {"cell": {"a": 5.431, "c": 12.559}, "sites": [["Y", "6c", 0, 0, 0.2576], ["Zn", "3a", 0, 0, 0], ["Ni", "3b", 0, 0, 0.5], ["O", "18f", 0.0225, 0.4219, 0.2505]], "relaxed_in": "r²SCAN+U (U = 2.4 eV on Ni)", "starting_structure": "a calculated one from the Alexandria database"}, "ground_state": {"method": "r²SCAN+U", "program": "dft", "energy_above_hull_meV_per_atom": 63, "band_gap_eV": 1.61, "magnetic_order": "none"}, "notes_on_the_results": {"notes": ["Spin–orbit coupling doesn't change the gap in r²SCAN on this structure, and so is taken not to change HSE06's."]}, "run_times": {"this_property": ["HSE06 single point with band energies (10 atoms, 98 k-points, bands at 3 k-points): 12 s on 16 vCPUs (AMD EPYC).", "r²SCAN single point, 2 runs (10 atoms): 7 s (98 k-points) and 11 s (7×7×7 k-mesh) on 4 vCPUs (AMD EPYC).", "r²SCAN single point with band energies, 2 runs (10 atoms, 98 k-points): 6 s (bands at 14 k-points) and 10 s (bands at 92 k-points) on 4 vCPUs (AMD EPYC).", "r²SCAN+SOC single point with band energies (10 atoms, 98 k-points, with a search for the band edges over many further k-points): 10 s on 16 vCPUs (AMD EPYC).", "Together these used 8.1 vCPU-minutes.", "Of these, the runs added for a hybrid functional (methods run: HSE06) used 3.2 vCPU-minutes.", "Of these, the runs added for a study of the band edges with spin–orbit coupling (methods run: r²SCAN, r²SCAN+SOC) used 4.9 vCPU-minutes.", "A calculation may also rest on runs that weren't added for it."]}}